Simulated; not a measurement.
{"formula": "KMgSbTe3", "space_group": "P2_1/m", "property": "spin–orbit splittings at the band edges", "method": {"name": "r²SCAN with spin–orbit coupling", "program": "dft", "known_error": "In our tests on 11 semiconductors with no atom heavier than tellurium, r²SCAN's split-off energies were typically 5% under the measured ones (in Carrier and Wei, arXiv:cond-mat/0403409), while its gaps are usually too narrow, and its spin splittings have had only one test against measurement (Sakano et al., arXiv:1205.3005)."}, "notes": ["The bands, and so the gap, were made self-consistent with spin–orbit coupling, with no atom moved.", "The crystal has an inversion, which with time reversal keeps every level twofold, so no band's spins are split.", "Coordinates of k are in the reciprocal axes of the conventional cell.", "The remaining notes are on the crystal's structure and ground state.", "The gap in r²SCAN+rVV10 is typically 20 to 30% too narrow, by our tests.", "With spin–orbit coupling a gap in r²SCAN+rVV10 is usually too narrow, so it needn't be nearer the real one than the gap without."], "values": {"r²SCAN_gap_without_the_coupling_eV": 1.24, "r²SCAN_gap_with_the_coupling_eV": 1.12, "valence_top_at": "near k = (0, 0.18, 0.5)", "conduction_bottom_at": "zone-boundary point k = (0.5, 0, 0)", "valence_spin_splitting_meV": 0, "valence_spin_splitting_coefficient_α_eV_Å": 0, "conduction_spin_splitting_meV": 0, "conduction_spin_splitting_coefficient_α_eV_Å": 0}, "structure": {"cell": {"a": 9.566, "b": 4.472, "c": 10.385, "beta": 105.91}, "sites": [["K", "2e", 0.203, 0.25, 0.2439], ["Mg", "2e", 0.0892, 0.25, 0.612], ["Sb", "2e", 0.6696, 0.25, 0.123], ["Te", "2e", 0.1125, 0.25, 0.885], ["Te", "2e", 0.5461, 0.25, 0.8404], ["Te", "2e", 0.7867, 0.25, 0.4754]], "relaxed_in": "r²SCAN+rVV10", "starting_structure": "a calculated one from the Alexandria database"}, "ground_state": {"method": "r²SCAN+rVV10", "program": "dft", "energy_above_hull_meV_per_atom": 11, "magnetic_order": "none"}, "notes_on_the_results": {"notes": ["Without the coupling, neither edge is a threefold level that lies clear of the other bands, so no split-off energy is given."]}, "run_times": {"this_property": ["r²SCAN single point, 2 runs (12 atoms): 17 s (30 k-points) and 33 s (90 k-points) on 4 vCPUs (Intel Xeon).", "r²SCAN single point with band energies (12 atoms, 30 k-points, bands at 70 k-points): 7 s on 16 vCPUs (AMD EPYC).", "r²SCAN single point with band energies, 2 runs (12 atoms, 30 k-points): 35 s (bands at 34 k-points) and 37 s (bands at 30 k-points) on 4 vCPUs (Intel Xeon).", "r²SCAN+SOC single point with band energies (12 atoms, 30 k-points, with a search for the band edges over many further k-points): 35 s on 16 vCPUs (Intel Xeon).", "Together these used 19 vCPU-minutes."]}}